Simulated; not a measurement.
{"formula": "AgIrF7", "space_group": "Pnma", "property": "Bader charges", "method": {"name": "r²SCAN, with Bader's analysis of the density", "program": "our DFT code", "known_error": "In our tests on over 100 crystals, our DFT code's and VASP's mean charges of an element differed by 0.01 e in the median, and by about 0.3 e at most, in perchlorates, where our DFT code's match a calculation with all the electrons."}, "notes": ["Sites are numbered by element in the order of the structure's list, and are given only where an element's atoms differ by 0.05 e or more.", "A Bader charge is not an oxidation state: in a salt it's usually smaller, and in an alloy it also counts how the atoms share the space.", "Our own script averages the atoms' charges, and gives any maximum of the density on a bond between two like atoms of a non-metal or metalloid to those atoms.", "The values leave out spin–orbit coupling.", "The remaining notes are on the crystal's structure and ground state.", "The ground state's band edges weren't searched for again with spin–orbit coupling, so its gap with that may be too wide. The ground state's two gaps alone don't show whether spin–orbit coupling has inverted the bands.", "The magnetic orders were compared without spin–orbit coupling, which is strong on Ir, and can change which is lowest.", "r²SCAN can choose the wrong magnetic order, or give one to a crystal that really has none."], "caution": "The crystal's structure or ground state is in some doubt; see the notes after the results.", "values": {"mean_charges_e": {"Ag": 1.27, "Ir": 2.56, "F": -0.55}, "charges_of_unlike_sites_e": {"F1": -0.54, "F2": -0.47, "F3": -0.61, "F4": -0.57, "F5": -0.54}, "mean_basin_volumes_Å3": {"Ag": 15.6, "Ir": 10.8, "F": 15.3}}, "structure": {"cell": {"a": 7.891, "b": 7.078, "c": 10.386}, "sites": [["Ag", "4c", 0.1495, 0.25, 0.245], ["Ir", "4c", 0.3057, 0.25, 0.5587], ["F", "4c", 0.0208, 0.25, 0.0154], ["F", "4c", 0.0946, 0.25, 0.6318], ["F", "4c", 0.401, 0.25, 0.2039], ["F", "8d", 0.1189, 0.5657, 0.1793], ["F", "8d", 0.2352, 0.0674, 0.4365]], "relaxed_in": "r²SCAN", "starting_structure": "a measured one from the Crystallography Open Database"}, "ground_state": {"method": "r²SCAN", "program": "our DFT code", "energy_above_hull_meV_per_atom": 7, "magnetic_order": "antiferromagnetic"}, "notes_on_the_results": {"notes": ["The basins leave out 8% of the cell, where the density is under 0.001 electrons per bohr³.", "The remaining notes are on the crystal's structure and ground state.", "Without a U, the gap in r²SCAN of a compound with moments on an open d shell can be several times too narrow."]}, "run_times": {"this_property": ["Our DFT code, r²SCAN single point with Bader charges (36 atoms, 72 k-points, spin-polarised): 96 s on 16 vCPUs (AMD EPYC)."]}}